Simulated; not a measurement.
{"material": "monolayer BiOI on IrO₂(110)", "family": "contacts to monolayer semiconductors", "design": {"channel": "BiOI", "contact": "IrO2", "face": null}, "system": "monolayer BiOI on IrO₂(110)", "channel": "BiOI", "contact": "IrO₂", "contact_structure": "rutile", "contact_face": "(110)", "method": "One unstrained sheet on a slab of the contact, relaxed in r²SCAN+rVV10 by our DFT code, with 0.1 eV of Gaussian smearing, from a structure that the learned potential PET-MAD had chosen and relaxed. The Fermi level and the electrostatic potential are from r²SCAN+rVV10 single points in our DFT code. The work of separation is from r²SCAN+rVV10 single points on the whole and its two parts, in our DFT code. The free sheet's HSE06 band edges, from our DFT code, with spin–orbit shifts from HSE06 runs with and without the coupling in our DFT code, are placed by the electrostatic potential at the sheet's innermost atoms. The values are the cells' weighted mean. The check against measurements used spin–orbit shifts from r²SCAN+rVV10 in VASP, and wasn't repeated with the shifts that are used here.", "check_against_measurements": {"summary": "Against published spectra of 18 monolayers on clean conductors (such as those of Bruix et al.), hole barriers were 0.20 eV off (root mean square, and 0.64 at worst), and the change from one channel to another 0.13 eV off, while three monolayer transistors' electron barriers (Xing et al. and Liu et al.) were 0.16 to 0.63 eV under the calculated ones. The change from one contact to another is much less sure: in those spectra it was 0.23 eV off, no better than predicting no change (0.20), and in devices, mostly of thicker flakes that were calculated as one sheet, it was 0.34 eV off against 0.42, a gain that rests on one laboratory's series, with only 5 of 14 large calculated changes measured at half their size or more. One more measured contact gave no result, as its relaxation didn't settle. A later comparison, with one spectrum each of MoSSe, WSSe, PtTe₂, phosphorene, arsenene and PbI₂ (such as that of Sakano et al.), was worse: their hole barriers were 0.38 eV off (0.73 for phosphorene), and a change of channel 0.41 eV, against 0.73 for predicting none. Beyond those, only the dichalcogenides of Mo and W, PtSe₂, InSe and GaSe were compared. The other properties, the metallic compounds and most of the other contacts weren't.", "properties": {"electron barrier": {"bar": "missed, with an error of 0.23 eV in a change of contact in spectra, against 0.20 for predicting no change, though it met the bar in devices and, over all the spectra, for a change of channel", "least_change_taken_as_resolved": "0.45 eV"}, "hole barrier": {"bar": "missed, with an error of 0.23 eV in a change of contact in spectra, against 0.20 for predicting no change, though it met the bar in devices and, over all the spectra, for a change of channel", "least_change_taken_as_resolved": "0.45 eV"}}, "failed": {"a barrier's change between two contacts, against spectra": "an error in a change of 0.23 eV, against a bar of 0.40 and 0.20 for predicting no change, though it beat that against devices"}}, "limits": "This is an ideal, clean and static contact to an undoped sheet, unlike a metal that is evaporated straight onto one. The free sheet's edges are moved rigidly, which leaves out the contact's screening of the gap and the mixing of their states. Barriers read from transistors can be far lower. Only pure Fe, Co and Ni have spin, and no charge density wave is looked for, though a contact's free top layer can relax into one. The sheet can shift one thin slab's work function by up to about 0.3 eV.", "caution": "Some of these results are doubtful; see the notes after them.", "definitions": "The electron barrier is the sheet's conduction edge less the Fermi level, and the hole barrier the Fermi level less its valence edge. The spacing is between the two facing planes of atoms. The work of separation parts the two without letting either relax.", "free_sheet": {"structure": "matlockite type", "lattice_A": [3.984, 3.984], "ionisation_energy_eV": 6.767, "electron_affinity_eV": 4.824}, "values": {"electron_barrier_eV": -0.068, "hole_barrier_eV": 2.011, "work_function_of_slab_underside_eV": 6.001, "vacuum_level_change_on_adding_sheet_eV": -1.216, "rigid_work_of_separation_J_per_m2": 0.709, "spacing_between_outer_planes_A": 2.052}, "cells": [{"contact_thickness": "9 planes", "contact_strains": [-0.0031, -0.0039], "area_A2": 79.38, "weight": 0.5, "values": {"electron_barrier_eV": -0.069, "hole_barrier_eV": 2.012, "work_function_of_slab_underside_eV": 6.003, "vacuum_level_change_on_adding_sheet_eV": -1.219, "rigid_work_of_separation_J_per_m2": 0.707, "spacing_between_outer_planes_A": 2.052}, "largest_force_eV_per_A": 0.015, "structure_from_learned_potential": {"cell_A": [[3.984, 7.969, 0.0], [-7.969, 3.984, 0.0], [0.0, 0.0, 31.16]], "symbols": ["Bi", "I", "Bi", "O", "O", "I", "Bi", "I", "Bi", "O", "O", "I", "Bi", "I", "Bi", "O", "O", "I", "Bi", "I", "Bi", "O", "O", "I", "Bi", "I", "Bi", "O", "O", "I", "O", "O", "O", "O", "O", "O", "O", "O", "O", "O", "O", "O", "Ir", "Ir", "Ir", "Ir", "Ir", "Ir", "Ir", "Ir", "O", "O", "O", "O", "O", "O", "O", "O", "O", "O", "O", "O", "O", "O", "O", "O", "Ir", "Ir", "Ir", "Ir", "Ir", "Ir", "Ir", "Ir", "O", "O", "O", "O", "O", "O", "O", "O", "O", "O", "O", "O", "O", "O", "O", "O", "Ir", "Ir", "Ir", "Ir", "Ir", "Ir", "Ir", "Ir", "O", "O", "O", "O"], "positions_A": [[-6.491, 12.393, 22.298], [-4.473, 14.406, 24.127], [-4.54, 14.373, 19.837], [-6.472, 14.412, 21.094], [-4.499, 12.403, 21.075], [-6.472, 12.495, 18.064], [-6.451, 16.437, 22.299], [-4.479, 18.396, 24.16], [-4.481, 18.396, 19.864], [-6.453, 18.408, 21.022], [-4.453, 16.436, 21.037], [-6.467, 16.322, 18.048], [-2.503, 8.439, 22.252], [-0.498, 10.431, 24.127], [-0.445, 10.47, 19.841], [-2.51, 10.41, 21.047], [-0.52, 8.404, 21.038], [-2.602, 8.715, 17.345], [-2.488, 12.424, 22.292], [-0.49, 14.402, 24.144], [-0.536, 14.371, 19.812], [-2.46, 14.43, 21.047], [-0.472, 12.437, 21.073], [-2.484, 12.426, 18.21], [-2.467, 16.403, 22.25], [-0.498, 18.405, 24.144], [-0.459, 18.438, 19.816], [-2.502, 18.383, 21.02], [-0.494, 16.406, 20.985], [-2.366, 16.157, 17.356], [0.996, 6.944, 15.653], [-1.98, 5.978, 15.654], [-0.004, -0.003, 15.673], [-4.964, 4.957, 15.674], [-4.852, 9.6, 14.568], [0.109, 4.625, 14.513], [-1.872, 10.596, 14.554], [-2.872, 3.626, 14.573], [-2.108, 1.342, 14.581], [-1.102, 8.31, 14.516], [0.877, 2.34, 14.563], [-4.11, 7.319, 14.577], [1.983, 3.991, 14.567], [-0.994, 2.983, 14.475], [-2.975, 8.946, 14.565], [-3.984, 1.986, 14.474], [2.499, 7.456, 14.51], [-0.495, 6.469, 14.493], [-6.472, 4.477, 14.511], [-3.488, 5.483, 14.511], [0.996, 6.973, 13.264], [-1.992, 5.977, 13.264], [0.0, 0.0, 13.264], [-4.981, 4.981, 13.264], [-3.984, 1.992, 12.563], [-2.988, 8.965, 12.563], [-0.996, 2.988, 12.563], [1.992, 3.984, 12.563], [2.109, 8.614, 11.321], [-0.879, 7.618, 11.321], [-6.856, 5.625, 11.321], [-3.867, 6.622, 11.321], [-3.105, 4.336, 11.321], [-6.094, 3.34, 11.321], [-0.117, 5.332, 11.321], [2.871, 6.328, 11.321], [0.996, 6.973, 11.325], [-1.992, 5.977, 11.325], [0.0, 0.0, 11.325], [-4.981, 4.981, 11.325], [-2.49, 2.49, 11.325], [-1.494, 9.463, 11.325], [0.498, 3.486, 11.325], [-4.482, 8.467, 11.325], [-3.984, 1.992, 10.093], [-2.988, 8.965, 10.093], [-0.996, 2.988, 10.093], [1.992, 3.984, 10.093], [-4.981, 4.981, 9.392], [0.0, 0.0, 9.392], [-1.992, 5.977, 9.392], [0.996, 6.973, 9.392], [-2.871, 3.633, 8.065], [-1.875, 10.606, 8.065], [0.117, 4.629, 8.065], [-4.864, 9.61, 8.065], [-4.102, 7.324, 8.065], [0.879, 2.344, 8.065], [-1.113, 8.32, 8.065], [-2.109, 1.347, 8.065], [-3.984, 1.992, 8.153], [-2.988, 8.965, 8.153], [-0.996, 2.988, 8.153], [1.992, 3.984, 8.153], [-3.486, 5.479, 8.153], [-6.475, 4.482, 8.153], [-0.498, 6.475, 8.153], [2.49, 7.471, 8.153], [-4.981, 4.981, 7.0], [0.0, 0.0, 7.0], [-1.992, 5.977, 7.0], [0.996, 6.973, 7.0]]}, "structure_after_dft": {"cell_A": [[3.984, 7.969, 0.0], [-7.969, 3.984, 0.0], [0.0, 0.0, 31.16]], "symbols": ["Bi", "I", "Bi", "O", "O", "I", "Bi", "I", "Bi", "O", "O", "I", "Bi", "I", "Bi", "O", "O", "I", "Bi", "I", "Bi", "O", "O", "I", "Bi", "I", "Bi", "O", "O", "I", "O", "O", "O", "O", "O", "O", "O", "O", "O", "O", "O", "O", "Ir", "Ir", "Ir", "Ir", "Ir", "Ir", "Ir", "Ir", "O", "O", "O", "O", "O", "O", "O", "O", "O", "O", "O", "O", "O", "O", "O", "O", "Ir", "Ir", "Ir", "Ir", "Ir", "Ir", "Ir", "Ir", "O", "O", "O", "O", "O", "O", "O", "O", "O", "O", "O", "O", "O", "O", "O", "O", "Ir", "Ir", "Ir", "Ir", "Ir", "Ir", "Ir", "Ir", "O", "O", "O", "O"], "positions_A": [[-6.486, 12.395, 22.161], [-4.474, 14.417, 23.973], [-4.548, 14.373, 19.698], [-6.471, 14.423, 20.979], [-4.504, 12.413, 20.95], [-6.442, 12.534, 17.968], [-6.455, 16.449, 22.161], [-4.478, 18.406, 24.03], [-4.478, 18.406, 19.731], [-6.447, 18.424, 20.886], [-4.452, 16.46, 20.912], [-6.498, 16.308, 17.96], [-2.5, 8.444, 22.122], [-0.497, 10.442, 23.972], [-0.427, 10.485, 19.698], [-2.521, 10.415, 20.928], [-0.521, 8.4, 20.911], [-2.587, 8.665, 17.393], [-2.486, 12.43, 22.146], [-0.489, 14.407, 24.005], [-0.548, 14.394, 19.672], [-2.449, 14.445, 20.928], [-0.467, 12.448, 20.948], [-2.486, 12.431, 18.13], [-2.472, 16.415, 22.122], [-0.498, 18.421, 24.004], [-0.438, 18.433, 19.672], [-2.511, 18.389, 20.887], [-0.494, 16.414, 20.874], [-2.395, 16.21, 17.394], [0.993, 6.927, 15.708], [-1.987, 6.015, 15.709], [-0.017, -0.011, 15.725], [-4.964, 4.99, 15.725], [-4.857, 9.613, 14.577], [0.094, 4.633, 14.542], [-1.864, 10.611, 14.59], [-2.873, 3.641, 14.581], [-2.108, 1.338, 14.583], [-1.09, 8.314, 14.543], [0.868, 2.336, 14.589], [-4.107, 7.318, 14.576], [1.98, 3.993, 14.583], [-0.999, 2.985, 14.513], [-2.976, 8.954, 14.583], [-3.982, 1.993, 14.513], [2.493, 7.459, 14.544], [-0.498, 6.473, 14.532], [-6.475, 4.482, 14.554], [-3.488, 5.488, 14.544], [0.996, 6.973, 13.322], [-1.992, 5.977, 13.322], [0.0, 0.0, 13.322], [-4.981, 4.981, 13.322], [-3.984, 1.992, 12.604], [-2.988, 8.965, 12.604], [-0.996, 2.988, 12.604], [1.992, 3.984, 12.604], [2.109, 8.614, 11.37], [-0.879, 7.618, 11.37], [-6.856, 5.625, 11.37], [-3.867, 6.622, 11.37], [-3.105, 4.336, 11.37], [-6.094, 3.34, 11.37], [-0.117, 5.332, 11.37], [2.871, 6.328, 11.37], [0.996, 6.973, 11.372], [-1.992, 5.977, 11.372], [0.0, 0.0, 11.372], [-4.981, 4.981, 11.372], [-2.49, 2.49, 11.372], [-1.494, 9.463, 11.372], [0.498, 3.486, 11.372], [-4.482, 8.467, 11.372], [-3.984, 1.992, 10.137], [-2.988, 8.965, 10.137], [-0.996, 2.988, 10.137], [1.992, 3.984, 10.137], [-4.981, 4.981, 9.429], [0.0, 0.0, 9.429], [-1.992, 5.977, 9.429], [0.996, 6.973, 9.429], [-2.871, 3.633, 8.145], [-1.875, 10.606, 8.145], [0.117, 4.629, 8.145], [-4.864, 9.61, 8.145], [-4.102, 7.324, 8.145], [0.879, 2.344, 8.145], [-1.113, 8.32, 8.145], [-2.109, 1.347, 8.145], [-3.984, 1.992, 8.211], [-2.988, 8.965, 8.211], [-0.996, 2.988, 8.211], [1.992, 3.984, 8.211], [-3.486, 5.479, 8.211], [-6.475, 4.482, 8.211], [-0.498, 6.475, 8.211], [2.49, 7.471, 8.211], [-4.981, 4.981, 7.04], [0.0, 0.0, 7.04], [-1.992, 5.977, 7.04], [0.996, 6.973, 7.04]]}}, {"contact_thickness": "12 planes", "contact_strains": [-0.0031, -0.0039], "area_A2": 79.38, "weight": 0.5, "values": {"electron_barrier_eV": -0.068, "hole_barrier_eV": 2.011, "work_function_of_slab_underside_eV": 5.998, "vacuum_level_change_on_adding_sheet_eV": -1.213, "rigid_work_of_separation_J_per_m2": 0.711, "spacing_between_outer_planes_A": 2.051}, "largest_force_eV_per_A": 0.013, "structure_from_learned_potential": {"cell_A": [[3.984, 7.969, 0.0], [-7.969, 3.984, 0.0], [0.0, 0.0, 34.344]], "symbols": ["Bi", "I", "Bi", "O", "O", "I", "Bi", "I", "Bi", "O", "O", "I", "Bi", "I", "Bi", "O", "O", "I", "Bi", "I", "Bi", "O", "O", "I", "Bi", "I", "Bi", "O", "O", "I", "O", "O", "O", "O", "O", "O", "O", "O", "O", "O", "O", "O", "Ir", "Ir", "Ir", "Ir", "Ir", "Ir", "Ir", "Ir", "O", "O", "O", "O", "O", "O", "O", "O", "O", "O", "O", "O", "O", "O", "O", "O", "Ir", "Ir", "Ir", "Ir", "Ir", "Ir", "Ir", "Ir", "O", "O", "O", "O", "O", "O", "O", "O", "O", "O", "O", "O", "O", "O", "O", "O", "Ir", "Ir", "Ir", "Ir", "Ir", "Ir", "Ir", "Ir", "O", "O", "O", "O", "O", "O", "O", "O", "Ir", "Ir", "Ir", "Ir", "Ir", "Ir", "Ir", "Ir", "O", "O", "O", "O", "O", "O", "O", "O", "O", "O", "O", "O"], "positions_A": [[-6.489, 12.393, 25.482], [-4.471, 14.407, 27.31], [-4.538, 14.373, 23.02], [-6.47, 14.413, 24.277], [-4.498, 12.404, 24.258], [-6.47, 12.497, 21.247], [-6.449, 16.438, 25.482], [-4.476, 18.396, 27.344], [-4.479, 18.397, 23.047], [-6.451, 18.409, 24.206], [-4.451, 16.437, 24.221], [-6.465, 16.325, 21.233], [-2.502, 8.44, 25.436], [-0.496, 10.431, 27.31], [-0.443, 10.47, 23.024], [-2.508, 10.41, 24.23], [-0.518, 8.405, 24.222], [-2.602, 8.721, 20.518], [-2.486, 12.425, 25.476], [-0.488, 14.402, 27.327], [-0.535, 14.371, 22.996], [-2.458, 14.43, 24.23], [-0.471, 12.438, 24.257], [-2.483, 12.427, 21.394], [-2.466, 16.404, 25.434], [-0.496, 18.406, 27.327], [-0.457, 18.438, 22.999], [-2.5, 18.383, 24.203], [-0.492, 16.406, 24.168], [-2.365, 16.154, 20.531], [0.996, 6.945, 18.838], [-1.98, 5.978, 18.839], [-0.004, -0.002, 18.858], [-4.965, 4.957, 18.859], [-4.852, 9.601, 17.746], [0.11, 4.626, 17.692], [-1.871, 10.597, 17.732], [-2.872, 3.626, 17.753], [-2.108, 1.343, 17.762], [-1.102, 8.311, 17.694], [0.878, 2.341, 17.741], [-4.11, 7.32, 17.755], [1.984, 3.991, 17.741], [-0.994, 2.983, 17.65], [-2.975, 8.946, 17.739], [-3.984, 1.987, 17.65], [2.498, 7.456, 17.695], [-0.495, 6.47, 17.678], [-6.472, 4.478, 17.695], [-3.488, 5.484, 17.696], [0.996, 6.973, 16.452], [-1.992, 5.977, 16.452], [0.0, 0.0, 16.452], [-4.981, 4.981, 16.452], [-3.984, 1.992, 15.736], [-2.988, 8.965, 15.736], [-0.996, 2.988, 15.736], [1.992, 3.984, 15.736], [2.109, 8.614, 14.513], [-0.879, 7.618, 14.513], [-6.856, 5.625, 14.513], [-3.867, 6.622, 14.513], [-3.105, 4.336, 14.513], [-6.094, 3.34, 14.513], [-0.117, 5.332, 14.513], [2.871, 6.328, 14.513], [0.996, 6.973, 14.515], [-1.992, 5.977, 14.515], [0.0, 0.0, 14.515], [-4.981, 4.981, 14.515], [-2.49, 2.49, 14.515], [-1.494, 9.463, 14.515], [0.498, 3.486, 14.515], [-4.482, 8.467, 14.515], [-3.984, 1.992, 13.279], [-2.988, 8.965, 13.279], [-0.996, 2.988, 13.279], [1.992, 3.984, 13.279], [-4.981, 4.981, 12.558], [0.0, 0.0, 12.558], [-1.992, 5.977, 12.558], [0.996, 6.973, 12.558], [-2.871, 3.633, 11.316], [-1.875, 10.606, 11.316], [0.117, 4.629, 11.316], [-4.864, 9.61, 11.316], [-4.102, 7.324, 11.316], [0.879, 2.344, 11.316], [-1.113, 8.32, 11.316], [-2.109, 1.347, 11.316], [-3.984, 1.992, 11.32], [-2.988, 8.965, 11.32], [-0.996, 2.988, 11.32], [1.992, 3.984, 11.32], [-3.486, 5.479, 11.32], [-6.475, 4.482, 11.32], [-0.498, 6.475, 11.32], [2.49, 7.471, 11.32], [-4.981, 4.981, 10.098], [0.0, 0.0, 10.098], [-1.992, 5.977, 10.098], [0.996, 6.973, 10.098], [1.992, 3.984, 9.39], [-0.996, 2.988, 9.39], [-2.988, 8.965, 9.39], [-3.984, 1.992, 9.39], [-4.981, 4.981, 8.154], [0.0, 0.0, 8.154], [-1.992, 5.977, 8.154], [0.996, 6.973, 8.154], [-4.482, 8.467, 8.154], [0.498, 3.486, 8.154], [-1.494, 9.463, 8.154], [-2.49, 2.49, 8.154], [-3.867, 6.622, 8.066], [-6.856, 5.625, 8.066], [-0.879, 7.618, 8.066], [2.109, 8.614, 8.066], [2.871, 6.328, 8.066], [-0.117, 5.332, 8.066], [-6.094, 3.34, 8.066], [-3.105, 4.336, 8.066], [1.992, 3.984, 7.0], [-0.996, 2.988, 7.0], [-2.988, 8.965, 7.0], [-3.984, 1.992, 7.0]]}, "structure_after_dft": {"cell_A": [[3.984, 7.969, 0.0], [-7.969, 3.984, 0.0], [0.0, 0.0, 34.344]], "symbols": ["Bi", "I", "Bi", "O", "O", "I", "Bi", "I", "Bi", "O", "O", "I", "Bi", "I", "Bi", "O", "O", "I", "Bi", "I", "Bi", "O", "O", "I", "Bi", "I", "Bi", "O", "O", "I", "O", "O", "O", "O", "O", "O", "O", "O", "O", "O", "O", "O", "Ir", "Ir", "Ir", "Ir", "Ir", "Ir", "Ir", "Ir", "O", "O", "O", "O", "O", "O", "O", "O", "O", "O", "O", "O", "O", "O", "O", "O", "Ir", "Ir", "Ir", "Ir", "Ir", "Ir", "Ir", "Ir", "O", "O", "O", "O", "O", "O", "O", "O", "O", "O", "O", "O", "O", "O", "O", "O", "Ir", "Ir", "Ir", "Ir", "Ir", "Ir", "Ir", "Ir", "O", "O", "O", "O", "O", "O", "O", "O", "Ir", "Ir", "Ir", "Ir", "Ir", "Ir", "Ir", "Ir", "O", "O", "O", "O", "O", "O", "O", "O", "O", "O", "O", "O"], "positions_A": [[-6.484, 12.396, 25.325], [-4.472, 14.419, 27.137], [-4.546, 14.375, 22.862], [-6.47, 14.424, 24.143], [-4.503, 12.415, 24.114], [-6.44, 12.535, 21.132], [-6.453, 16.45, 25.325], [-4.476, 18.408, 27.195], [-4.476, 18.407, 22.895], [-6.445, 18.425, 24.05], [-4.45, 16.462, 24.076], [-6.498, 16.307, 21.122], [-2.498, 8.446, 25.287], [-0.496, 10.443, 27.137], [-0.424, 10.487, 22.862], [-2.52, 10.416, 24.092], [-0.52, 8.4, 24.075], [-2.585, 8.666, 20.558], [-2.485, 12.432, 25.311], [-0.487, 14.409, 27.17], [-0.547, 14.396, 22.837], [-2.447, 14.446, 24.092], [-0.465, 12.449, 24.112], [-2.484, 12.433, 21.294], [-2.47, 16.416, 25.287], [-0.497, 18.423, 27.169], [-0.436, 18.434, 22.836], [-2.509, 18.39, 24.051], [-0.492, 16.416, 24.038], [-2.394, 16.211, 20.56], [0.992, 6.93, 18.874], [-1.987, 6.014, 18.875], [-0.017, -0.01, 18.89], [-4.963, 4.99, 18.89], [-4.857, 9.614, 17.743], [0.095, 4.634, 17.705], [-1.864, 10.612, 17.753], [-2.873, 3.642, 17.74], [-2.108, 1.338, 17.742], [-1.09, 8.314, 17.706], [0.868, 2.337, 17.752], [-4.107, 7.319, 17.742], [1.98, 3.993, 17.748], [-0.999, 2.986, 17.675], [-2.976, 8.954, 17.748], [-3.982, 1.993, 17.675], [2.493, 7.459, 17.708], [-0.498, 6.474, 17.696], [-6.475, 4.482, 17.717], [-3.488, 5.489, 17.708], [0.996, 6.973, 16.487], [-1.992, 5.977, 16.487], [0.0, 0.0, 16.487], [-4.981, 4.981, 16.487], [-3.984, 1.992, 15.766], [-2.988, 8.965, 15.766], [-0.996, 2.988, 15.766], [1.992, 3.984, 15.766], [2.109, 8.614, 14.55], [-0.879, 7.618, 14.55], [-6.856, 5.625, 14.55], [-3.867, 6.622, 14.55], [-3.105, 4.336, 14.55], [-6.094, 3.34, 14.55], [-0.117, 5.332, 14.55], [2.871, 6.328, 14.55], [0.996, 6.973, 14.549], [-1.992, 5.977, 14.549], [0.0, 0.0, 14.549], [-4.981, 4.981, 14.549], [-2.49, 2.49, 14.549], [-1.494, 9.463, 14.549], [0.498, 3.486, 14.549], [-4.482, 8.467, 14.549], [-3.984, 1.992, 13.325], [-2.988, 8.965, 13.325], [-0.996, 2.988, 13.325], [1.992, 3.984, 13.325], [-4.981, 4.981, 12.593], [0.0, 0.0, 12.593], [-1.992, 5.977, 12.593], [0.996, 6.973, 12.593], [-2.871, 3.633, 11.362], [-1.875, 10.606, 11.362], [0.117, 4.629, 11.362], [-4.864, 9.61, 11.362], [-4.102, 7.324, 11.362], [0.879, 2.344, 11.362], [-1.113, 8.32, 11.362], [-2.109, 1.347, 11.362], [-3.984, 1.992, 11.366], [-2.988, 8.965, 11.366], [-0.996, 2.988, 11.366], [1.992, 3.984, 11.366], [-3.486, 5.479, 11.366], [-6.475, 4.482, 11.366], [-0.498, 6.475, 11.366], [2.49, 7.471, 11.366], [-4.981, 4.981, 10.142], [0.0, 0.0, 10.142], [-1.992, 5.977, 10.142], [0.996, 6.973, 10.142], [1.992, 3.984, 9.431], [-0.996, 2.988, 9.431], [-2.988, 8.965, 9.431], [-3.984, 1.992, 9.431], [-4.981, 4.981, 8.214], [0.0, 0.0, 8.214], [-1.992, 5.977, 8.214], [0.996, 6.973, 8.214], [-4.482, 8.467, 8.214], [0.498, 3.486, 8.214], [-1.494, 9.463, 8.214], [-2.49, 2.49, 8.214], [-3.867, 6.622, 8.15], [-6.856, 5.625, 8.15], [-0.879, 7.618, 8.15], [2.109, 8.614, 8.15], [2.871, 6.328, 8.15], [-0.117, 5.332, 8.15], [-6.094, 3.34, 8.15], [-3.105, 4.336, 8.15], [1.992, 3.984, 7.042], [-0.996, 2.988, 7.042], [-2.988, 8.965, 7.042], [-3.984, 1.992, 7.042]]}}], "notes_on_the_results": {"notes": ["in the first cell, the atoms of the sheet's lowest plane lie from 1.68 to 2.41 Å over the contact's top plane, and the barriers are means over places that differ by up to 0.11 eV", "in the second cell, the atoms of the sheet's lowest plane lie from 1.68 to 2.41 Å over the contact's top plane, and the barriers are means over places that differ by up to 0.11 eV", "in the slab's own method the sheet's conduction edge lies at +0.09 eV from the Fermi level, so with 0.1 eV of smearing electrons enter that band and hold the Fermi level there; the electron barrier uses HSE06's edge with its spin–orbit shift, which lies at −0.16 eV from that one", "a bond in the sheet has changed by over 10%, so the barriers only say where the free sheet's edges would lie"]}, "run_times": ["starting structure from the learned potential PET-MAD, 2 runs (102 to 126 atoms): 98 to 241 s each on 16 vCPUs (AMD EPYC, Intel Xeon).", "r²SCAN+rVV10 relaxation in our DFT code, 2 runs (102 to 126 atoms): 345 to 569 s each on 60 vCPUs (AMD EPYC).", "r²SCAN+rVV10 single point in our DFT code, 2 runs (102 to 126 atoms): 113 to 395 s each on 60 vCPUs (AMD EPYC).", "r²SCAN+rVV10 single points on the whole and its two parts in our DFT code, 2 runs (102 to 126 atoms): 222 to 314 s each on 60 vCPUs (AMD EPYC).", "HSE06 run on the free sheet of BiOI for its spin–orbit shifts, without the coupling, started from r²SCAN, in our DFT code (6 atoms): 30 s on 16 vCPUs (Intel Xeon).", "HSE06 run on the free sheet of BiOI for its spin–orbit shifts, with the coupling, started from r²SCAN, in our DFT code (6 atoms): 369 s on 16 vCPUs (Intel Xeon)."]}